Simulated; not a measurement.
{"formula": "PtGeSe4", "space_group": "C2/m", "property": "infrared spectrum", "method": {"name": "r²SCAN+rVV10, from the harmonic vibrations at Γ and the Born charges, with the response to a field in r²SCAN", "program": "dft", "known_error": "In our tests of r²SCAN on 200 measured infrared and Raman lines of 41 crystals, half of the frequencies were within 1.6% and nine in ten within 7%, soft ones worst, but no intensity was compared with a measurement."}, "notes": ["By symmetry, the optical modes are 4Ag + 2Bg, seen in Raman spectra alone; and 3Au + 6Bu, seen in infrared spectra alone.", "Only a few kinds of bond are examined in naming a mode's motion, so it may also stretch others.", "The lines are at their harmonic, transverse frequencies. Stability away from Γ wasn't calculated. Intensities are areas, averaged over directions and for a mole of the formula as it's written. A relative one has the largest as 100, and is null where symmetry forbids the line. Brackets give the direction of the field that is absorbed. Only the main shares of the kinetic energy are given.", "The values leave out spin–orbit coupling."], "caution": "Some of these results are doubtful; see the notes after them.", "structure": {"cell": {"a": 11.786, "b": 3.66, "c": 6.29, "beta": 100.46}, "sites": [["Pt", "2a", 0, 0, 0], ["Ge", "2d", 0, 0.5, 0.5], ["Se", "4i", 0.124, 0, 0.368], ["Se", "4i", 0.382, 0, 0.1223]], "relaxed_in": "r²SCAN+rVV10", "starting_structure": "a calculated one from the Alexandria database"}, "values": {"infrared_active_lines": 9, "strongest_line_cm-1": 160, "its_intensity_km_per_mol": 282, "total_intensity_km_per_mol": 1042, "highest_polar_longitudinal_frequency_cm-1": 257, "lines": [{"frequency_cm-1": 102, "symmetry": "Bu (⊥ b)", "relative_intensity": 2, "raman_active": false, "kinetic_energy": "Se 52%, Pt 24%, Ge 24%"}, {"frequency_cm-1": 102, "symmetry": "Au (∥ b)", "relative_intensity": 28, "raman_active": false, "kinetic_energy": "Se 45%, Ge 36%, Pt 19%"}, {"frequency_cm-1": 124, "symmetry": "Bg", "relative_intensity": null, "raman_active": true, "kinetic_energy": "Se 100%"}, {"frequency_cm-1": 156, "symmetry": "Ag", "relative_intensity": null, "raman_active": true, "kinetic_energy": "Se 100%"}, {"frequency_cm-1": 160, "symmetry": "Au (∥ b)", "relative_intensity": 100, "raman_active": false, "kinetic_energy": "Ge 52%, Se 48%", "motion": "stretches Ge–Se"}, {"frequency_cm-1": 160, "symmetry": "Bu (⊥ b)", "relative_intensity": 68, "raman_active": false, "kinetic_energy": "Se 66%, Ge 27%"}, {"frequency_cm-1": 178, "symmetry": "Bg", "relative_intensity": null, "raman_active": true, "kinetic_energy": "Se 100%", "motion": "stretches Pt–Se"}, {"frequency_cm-1": 184, "symmetry": "Ag", "relative_intensity": null, "raman_active": true, "kinetic_energy": "Se 100%", "motion": "stretches Pt–Se"}, {"frequency_cm-1": 192, "symmetry": "Ag", "relative_intensity": null, "raman_active": true, "kinetic_energy": "Se 100%"}, {"frequency_cm-1": 200, "symmetry": "Bu (⊥ b)", "relative_intensity": 31, "raman_active": false, "kinetic_energy": "Pt 54%, Se 41%", "motion": "stretches Pt–Se"}, {"frequency_cm-1": 217, "symmetry": "Au (∥ b)", "relative_intensity": 40, "raman_active": false, "kinetic_energy": "Se 53%, Pt 47%", "motion": "stretches Pt–Se"}, {"frequency_cm-1": 219, "symmetry": "Bu (⊥ b)", "relative_intensity": 3, "raman_active": false, "kinetic_energy": "Se 58%, Ge 22%, Pt 20%", "motion": "stretches Pt–Se and Ge–Se"}, {"frequency_cm-1": 220, "symmetry": "Ag", "relative_intensity": null, "raman_active": true, "kinetic_energy": "Se 100%", "motion": "stretches Pt–Se"}, {"frequency_cm-1": 237, "symmetry": "Bu (⊥ b)", "relative_intensity": 91, "raman_active": false, "kinetic_energy": "Ge 61%, Se 33%", "motion": "stretches Ge–Se"}, {"frequency_cm-1": 251, "symmetry": "Bu (⊥ b)", "relative_intensity": 6, "raman_active": false, "kinetic_energy": "Se 42%, Ge 36%, Pt 22%", "motion": "stretches Ge–Se and Pt–Se"}]}, "ground_state": {"method": "r²SCAN+rVV10", "program": "dft", "energy_above_hull_meV_per_atom": 0, "magnetic_order": "none"}, "notes_on_the_results": {"notes": ["The second strongest line, at 237 cm⁻¹, is 91% as strong as the strongest, so a small error could make them change places.", "The Born charges, as means over directions and each element's atoms, are 0.40 for Pt, 3.88 for Ge and −1.07 for Se. A line's dipole needn't follow from the mean Born charges, since their principal values run from −0.78 to 1.98 for Pt, from 1.38 to 5.45 for Ge and from −2.19 to 0.35 for Se.", "The remaining notes are on the crystal's structure and ground state.", "At its size, the gap in r²SCAN+rVV10 is typically 20 to 40% too narrow, by our tests, and can be under half the real one."]}, "run_times": {"this_property": ["r²SCAN+rVV10 finite-difference Γ-point phonons with their ground state (6 atoms, 200 k-points): 41 s on 16 vCPUs (AMD EPYC).", "r²SCAN DFPT permittivity and Born charges with their ground state (6 atoms, 200 k-points, 864-point k-mesh for the density and further k-points of its own for the field's response): 77 s on 16 vCPUs (AMD EPYC).", "Together these used 31 vCPU-minutes."]}}